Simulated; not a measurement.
{"formula": "Na3LaSc2Se6", "space_group": "C2/m", "property": "Bader charges", "method": {"name": "r²SCAN+rVV10, with Bader's analysis of the density", "program": "our DFT code", "known_error": "In our tests on over 100 crystals, our DFT code's and VASP's mean charges of an element differed by 0.01 e in the median, and by about 0.3 e at most, in perchlorates, where our DFT code's match a calculation with all the electrons."}, "notes": ["A Bader charge is not an oxidation state: in a salt it's usually smaller, and in an alloy it also counts how the atoms share the space.", "Our own script averages the atoms' charges, and gives any maximum of the density on a bond between two like atoms of a non-metal or metalloid to those atoms.", "The remaining notes are on the crystal's structure and ground state.", "The gap in r²SCAN+rVV10 is typically 20 to 30% too narrow, by our tests."], "structure": {"cell": {"a": 7.034, "b": 12.199, "c": 7.246, "beta": 109.11}, "sites": [["Na", "2a", 0, 0, 0], ["Na", "4g", 0, 0.3382, 0], ["La", "2d", 0, 0.5, 0.5], ["Sc", "4h", 0, 0.1677, 0.5], ["Se", "4i", 0.2188, 0, 0.7277], ["Se", "8j", 0.2448, 0.1788, 0.2729]], "relaxed_in": "r²SCAN+rVV10", "starting_structure": "a calculated one from the Alexandria database"}, "values": {"mean_charges_e": {"Na": 0.86, "La": 1.83, "Sc": 1.83, "Se": -1.34}, "mean_basin_volumes_Å3": {"Na": 9.5, "La": 21.2, "Sc": 11.0, "Se": 37.0}}, "ground_state": {"method": "r²SCAN+rVV10", "program": "our DFT code", "energy_above_hull_meV_per_atom": 24, "magnetic_order": "none"}, "run_times": {"this_property": ["Our DFT code, r²SCAN+rVV10 single point with Bader charges (12 atoms, 135 k-points): 17 s on 16 vCPUs (Intel Xeon)."]}}